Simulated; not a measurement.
{"formula": "Fr2KRhF6", "space_group": "Fm-3m", "property": "spin–orbit splittings at the band edges", "method": {"name": "r²SCAN with spin–orbit coupling", "program": "dft", "known_error": "In our tests on 11 semiconductors with no atom heavier than tellurium, r²SCAN's split-off energies were typically 5% under the measured ones (in Carrier and Wei, arXiv:cond-mat/0403409), while its gaps are usually too narrow, and its spin splittings have had only one test against measurement (Sakano et al., arXiv:1205.3005)."}, "notes": ["The bands, and so the gap, were made self-consistent with spin–orbit coupling, with no atom moved.", "The crystal has an inversion, which with time reversal keeps every level twofold, so no band's spins are split.", "The remaining notes are on the crystal's structure and ground state.", "Nearly all the compounds of Fr from which the hull is built are copies of like elements' compounds, so a missing competing phase is likelier than usual.", "In our tests on compounds of Rh, Ir, Pd, Pt or Au with oxygen or a halogen, the gap in r²SCAN was typically 30 to 50% narrower than HSE06's, which may itself be too wide.", "With spin–orbit coupling a gap in r²SCAN is usually too narrow, so it needn't be nearer the real one than the gap without."], "structure": {"cell": {"a": 9.156}, "sites": [["Fr", "8c", 0.25, 0.25, 0.25], ["K", "4a", 0, 0, 0], ["Rh", "4b", 0.5, 0.5, 0.5], ["F", "24e", 0.2822, 0, 0]], "relaxed_in": "r²SCAN", "starting_structure": "a guess, made by putting other elements into another crystal's structure, with its cell estimated from like compounds, by learned potentials and a fit to DFT's volumes"}, "values": {"r²SCAN_gap_without_the_coupling_eV": 2.73, "r²SCAN_gap_with_the_coupling_eV": 2.62, "valence_top_at": "X", "conduction_bottom_at": "X", "valence_split_off_energy_eV": 0.24, "valence_spin_splitting_meV": 0, "valence_spin_splitting_coefficient_α_eV_Å": 0, "conduction_spin_splitting_meV": 0, "conduction_spin_splitting_coefficient_α_eV_Å": 0}, "ground_state": {"method": "r²SCAN", "program": "dft", "energy_above_hull_meV_per_atom": 0, "magnetic_order": "none"}, "notes_on_the_results": {"notes": ["Without the coupling, the valence edge at X has three levels within 139 meV. With it, the second pair of levels there lies 207 meV lower than the first, and the third 312 meV lower. That fits one threefold level which the crystal field has split, with a split-off energy of 238 meV, though the levels' orbitals weren't examined. The coupling has the reverse of its sign in p orbitals, so papers often give this energy a minus sign.", "Without the coupling, the conduction edge isn't a threefold level that lies clear of the other bands, so it gets no split-off energy."]}, "run_times": {"this_property": ["r²SCAN+SOC single point with band energies (10 atoms, 4×4×4 k-mesh, with a search for the band edges over many further k-points): 17 s on 16 vCPUs (AMD EPYC)."]}}